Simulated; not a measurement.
{"title": "A matched pair for the selective deposition of HfO₂: Hf(NEtMe)₄, with EtOH as the inhibitor, on Cu(111) and on SiO₂", "precursor": "Hf(NEtMe)₄ [tetrakis(ethylmethylamido)hafnium]", "inhibitor": "EtOH [ethanol]", "co-reactant": "H₂O [water]", "series": ["Selective deposition: each precursor, after EtOH [ethanol], on two surfaces. The first is bare Cu(111), and the second is amorphous SiO₂ with 4.1 OH per nm²", "Selective deposition: Hf(NEtMe)₄ [tetrakis(ethylmethylamido)hafnium], after each inhibitor, on two surfaces. The first is bare Cu(111), and the second is amorphous SiO₂ with 4.1 OH per nm²"], "method": "Plane-wave PAW DFT, on periodic slabs. Learned potentials quenched any glass and proposed the poses and paths, and r²SCAN+rVV10 refined the lowest, so it gives the structures, bond lengths and charges. The other functionals' energies are single points on those structures, with hybrids only where the slab has a gap. A lower pose or path may exist, and only a few sorts of first reaction were searched. On a layer those were up to three sorts at what is left of the surface, and one attack on the inhibitor.", "known_errors": "Such calculations failed our test of whether they predict a measured selectivity. A kinetic rule, which we fixed beforehand, turned their energies into a call of growth on one surface, on the other, or with no selectivity. It was right for 22 of 50 published cases (44%), where always saying “no selectivity” is right for 25. Of the 25 selective cases it got 6 and had 3 backwards, and it called 9 of the other 25 selective. Where all the functionals agreed it was right for 19 of 38. On 24 further cases it got 11, as does that same guess. This tests the slabs, the energies and that rule together, and says nothing of any one energy's accuracy. The simpler comparisons of rates that are given here weren't tested themselves, and neither they nor the methods' agreement should be read as a forecast of whether or where a film grows. Each surface is one small, ideal patch, which is taken to stay as it is. A rate is that of the most reactive site that was found, however scarce, so a face with few such sites can seem as reactive as one with many. Steps, grain boundaries, dirt, later reactions, the precursor's decomposition in the gas and the growth of nuclei are left out, so a ratio of first steps' rates isn't a film's selectivity. This method's transition states missed our check against measurements: r²SCAN+rVV10 put 18 of 19, mostly of small molecules on silicon and metals, lower against the gas than experiments do, and was off by 0.38 eV on average (76% of their mean size, or 3.7 decades in a rate at 250 °C), and rev-vdW-DF2 by 0.30 eV (59%). A second check judged r²SCAN+rVV10's mean errors by pass marks that we fixed beforehand. Its measurements are mostly of small molecules, and its desorptions mostly of weakly bound ones, near 200 K. The 55 free-energy barriers to desorption from metals were 22% off, mostly too high, which passes, but is no better than guessing one value for all (rev-vdW-DF2 was 30% off, mostly too low, and misses). Without Au and Ag r²SCAN+rVV10's error is 32%, which would miss. The 31 on bare oxides and graphite were 18% off, which passes (rev-vdW-DF2 was 29% off, and misses). The 20 prefactors of desorption were 1.5 decades off, mostly too high, which only just passes, but is no better than guessing one value for all. The 16 free-energy barriers to a first reaction on metals were 26% off, mostly too low, which misses (rev-vdW-DF2 was 26% off, mostly too low, and misses). The 14 free-energy barriers to a layer's decomposition on metals were 51% off, mostly too high, which misses, and is no better than guessing one value for all (rev-vdW-DF2 was 50% off, and misses). The worst was four times too high, in a perfect layer that left its fragments no free site, and 3 more layers gave no value. The 10 chances that a precursor reacts at a collision were 4.2 decades off, too high in 8, which misses, and is no better than guessing one value for all (rev-vdW-DF2 was 4.0 decades off, too high in 8, and misses). About half of those references are our estimates from the dose that saturates a face, whereas the calculation is for its best site. The 12 chances that H₂ or CH₄ reacts at a collision with a metal were 1.6 decades off, too high in 12, which passes (rev-vdW-DF2 was 1.0 decades off, too high in 10, and passes). The 43 full layers' densities were 27% off, which misses. On metals the outcome was right for 42 of 43 molecules that react on heating, and 18 of 27 that leave whole, which misses. Another 5 of its slowest cases hadn't ended. No rate was checked for a precursor of Mo, Ru or Hf, on a native oxide, or for any precursor on a layer. The SiO₂ slab isn't in its lowest form. The values here count from the slab as it was prepared, unless they say otherwise.", "definitions": "Energies are electronic ones, in eV, with no zero-point term. A binding energy, a top and a reaction energy count from the surface and the molecule apart, and are negative where they lie lower. A reaction's top is its highest saddle, or what stands in for one, and its products may lie higher still. Its barrier is that top above the whole molecule's bound state, as it's given. No barrier was searched between that state and the gas or a path's start, so the desorption barrier is taken as the binding's size. A reaction's values are those of the site where its path was followed, and its product may lie lower at another. A table of the fastest reaction's rates takes each method's own fastest at each temperature. But on a layer each reaction's way in from the gas was followed too, and gives the top where it's the harder step. A layer's loss counts from the intact layer, with any co-reactant apart. It's that of one of the better-held molecules, so a weaker one may go sooner, and the last ones later. A method that has no value for it is given r²SCAN+rVV10's in the fates. Those and the uptakes are a freshly dosed layer's, before any co-reactant. A star marks what is bound to the surface, and ·H a molecule or ligand that has taken up a hydrogen.", "rates": {"about": "Rates are by transition-state theory, from each named method's energies on r²SCAN+rVV10's structures, with a value for each temperature. The spread is the range of the methods' logarithms. rev-vdW-DF2 and optB88-vdW are close kin, so their agreement shows little. Gases are ideal, with their translation, rigid rotation, symmetry number and spin. Calculated vibrations are r²SCAN+rVV10's harmonic ones, of the whole molecule and of the surface's light atoms that it engages. A small imaginary one counts as real, and any under 50 cm⁻¹ is raised to that. Estimated vibrations come from a rule of ours, which turns a gas's rigid motions into soft vibrations and is fitted to calculated ones, so their prefactors are only typical ones. On 919 calculated states, most of them outside that fit, it misses the free energy's thermal part by 12% on average (about 13-fold in a rate at 280 °C), and by far more with bulky ligands, so it's shifted to match a like calculated state where there is one. For a bulky precursor that is bonded or reacting on an insulator's layer, that shift instead comes from fits of ours to how tightly its structure is held, made on about 4,000 calculated states. With each face left out in turn, they miss those states' thermal part by 5% on average (about threefold in a rate at 250 °C). They're less sure in the most crowded states, and at a top that is no saddle. On a conductor's layer the same fits are used, and are less sure, since they were made on insulators. They're corrected there by half of their mean miss on the clean face, for that precursor or else for others. Every site is taken to cover 0.2 nm², to match the calculated one, to ignore its neighbours and to trap each molecule that strikes it while it's empty. Desorption follows from that by detailed balance. “At once” marks a constant over kT/h, about 10¹³ s⁻¹, where this theory fails and no spread is given. A reaction's rate is how fast an unreacted site is converted for good, if that were its only reaction. A product can fall back until its by-product leaves, or until a further step uses it up, which is assumed to take a second. Only the time that a site spends unreacted is counted, so a rate can exceed that step's. A reaction with no barrier, whose product lies below the bound molecule, is taken straight from the gas, with no wait as that molecule, so its rate is an upper limit. A layer's group that leaves as a molecule counts as lost only once it's in the gas. An H atom that splits off an arriving molecule on a metal is assumed not to return. The rate includes the wait for a molecule, so it can't exceed the collisions, and methods that all reach that limit may still differ on the barrier. Tunnelling, other conformers and a weakly bound molecule's free gliding are left out, so the spread isn't the whole error. These are single steps on an ideal face, and not rates of growth.", "celsius": [150, 250, 350], "pressures_Pa": {"precursor": 10, "inhibitor": 100, "co-reactant": 100}}, "surfaces": {"Cu(111)": {"is": "bare Cu(111)", "work_function_eV": {"r²SCAN+rVV10": 4.94}}, "SiO₂": {"is": "amorphous SiO₂ with 4.1 OH per nm²", "note": "This is one patch of 1.5 nm² of one glass, whose sites differ from each other and from other patches'. It has strained small rings, and hollows about 5 Å deep.", "slab's_band_edges_from_the_vacuum_eV": {"r²SCAN+rVV10": {"highest_filled": -8.15, "lowest_empty": -1.93}, "HSE06-D3(BJ)": {"highest_filled": -9.09, "lowest_empty": -1.75}}}}, "precursor_on_the_clean_surfaces": {"Cu(111)": {"cell": "1.48 nm², 108 atoms before the gas, 3×3 k-points and 510 eV", "whole_molecule": {"held_by": "3 bonds between its Hf and the face's Cu and 2 bonds between its N and the face's Cu", "shortest_distances_Å": {"its Hf to the face's Cu": 3.02, "its N to the face's Cu": 2.22}, "its_most_stretched_bond": "Hf–N, by 4%", "bader_charge_of_the_bound_molecule_e": 0.11, "binding_energy_eV": {"r²SCAN+rVV10": -1.93, "rev-vdW-DF2": -1.32, "optB88-vdW": -1.54, "spread": "0.61 eV (32%)"}, "vibrations": "calculated", "desorption": {"log10_prefactor_per_second_at_250_C": 21.7, "log10_rate_constant_per_second": {"r²SCAN+rVV10": [-0.3, 3.9, 6.7], "rev-vdW-DF2": [6.9, 9.7, 11.6], "optB88-vdW": [4.3, 7.7, 9.9], "spread": [7.2, 5.8, 4.9]}}}, "fastest_reaction_by_r²SCAN+rVV10_at_250_C": {"equation": "Hf(NEtMe)₄ → C₁₂H₃₁HfN₄* + H*, by C–H scission", "doubts": ["Some of these results are doubtful; see the notes after them."], "sort": "scission of one of its C–H bonds", "lengths_at_its_top_Å": {"C–H, parting": 1.64}, "bader_charge_of_the_gas's_atoms_at_its_end_e": 0.3, "reaction_energy_eV": {"r²SCAN+rVV10": -1.64, "rev-vdW-DF2": -1.05, "optB88-vdW": -1.23, "spread": "0.59 eV (36%)"}, "vibrations": "calculated and estimated", "log10_prefactor_per_second_at_250_C": 13.6, "notes_on_the_results": {"doubts": ["By r²SCAN+rVV10 at 250 °C its H could return within a second, so its rate holds only if that H is carried off."]}}, "other_reactions": [{"equation": "Hf(NEtMe)₄ → Hf(NEtMe)₃* + NEtMe*", "doubts": ["Some of these results are doubtful; see the notes after them."], "r²SCAN+rVV10": {"reaction_energy_eV": -2.09}, "notes_on_the_results": {"doubts": ["At 250 °C its product mostly falls back.", "Its reaction energy is that of a lower form of the product, to which no way was calculated."]}}]}, "SiO₂": {"cell": "1.45 nm², 101 atoms before the gas, 1×1 k-points and 540 eV", "whole_molecule": {"held_by": "1 bond between its N and the face's Si, 1 bond between its Hf and the face's O and 1 hydrogen bond between its N and the face's H", "shortest_distances_Å": {"its N to the face's Si": 1.88, "its Hf to the face's O": 2.26, "its N to the face's H": 1.71}, "its_most_stretched_bond": "Hf–N, by 10%", "bader_charge_of_the_bound_molecule_e": 0.15, "binding_energy_eV": {"r²SCAN+rVV10": -1.71, "rev-vdW-DF2": -1.52, "optB88-vdW": -1.96, "HSE06-D3(BJ)": -1.72, "ωB97M-V": -1.78, "spread": "0.44 eV (26%)"}, "vibrations": "calculated", "desorption": {"log10_prefactor_per_second_at_250_C": 22.7, "log10_rate_constant_per_second": {"r²SCAN+rVV10": [4.2, 7.7, 10.1], "rev-vdW-DF2": [6.4, 9.5, 11.6], "optB88-vdW": [1.2, 5.3, 8.1], "HSE06-D3(BJ)": [4.0, 7.6, 10.0], "ωB97M-V": [3.2, 7.0, 9.5], "spread": [5.2, 4.2, 3.5]}}}, "fastest_reaction_by_r²SCAN+rVV10_at_250_C": {"equation": "O–H* + Hf(NEtMe)₄ → O–Hf(NEtMe)₃* + HNEtMe, with further changes of bonds", "doubts": ["Some of these results are doubtful; see the notes after them."], "sort": "exchange of its NEtMe with the face's O–H", "reaction_energy_with_the_by_product_in_the_gas_eV": {"r²SCAN+rVV10": -2.05, "rev-vdW-DF2": -2.0, "optB88-vdW": -2.23, "HSE06-D3(BJ)": -2.17, "ωB97M-V": -2.01, "spread": "0.23 eV (11%)"}, "desorption_barrier_of_the_by_product_eV": {"r²SCAN+rVV10": 1.4, "rev-vdW-DF2": 1.27, "optB88-vdW": 1.49, "HSE06-D3(BJ)": 1.35, "ωB97M-V": 1.51, "spread": "0.24 eV (17%)"}, "vibrations": "calculated", "notes_on_the_results": {"doubts": ["No barrier was found on the path to its product, so its rate is an upper limit.", "Bonds other than its own changed too, and the energies include that."]}}}}, "inhibitor_on_the_clean_surfaces": {"Cu(111)": {"cell": "0.88 nm², 64 atoms before the gas, 4×4 k-points and 540 eV", "whole_molecule": {"held_by": "1 bond between its O and the face's Cu", "shortest_distances_Å": {"its O to the face's Cu": 2.19}, "bader_charge_of_the_bound_molecule_e": 0.0, "binding_energy_eV": {"r²SCAN+rVV10": -0.65, "rev-vdW-DF2": -0.46, "optB88-vdW": -0.53, "spread": "0.19 eV (29%)"}, "vibrations": "calculated", "desorption": {"log10_prefactor_per_second_at_250_C": 15.9, "log10_rate_constant_per_second": {"r²SCAN+rVV10": [9.3, 10.6, 11.4], "rev-vdW-DF2": [11.5, 12.3, 12.9], "optB88-vdW": [10.6, 11.7, 12.3], "spread": [2.2, 1.7, 1.5]}}}, "fastest_reaction_by_r²SCAN+rVV10_at_250_C": {"equation": "EtOH → OEt* + H*, by O–H scission", "doubts": ["Some of these results are doubtful; see the notes after them."], "sort": "scission of its O–H bond", "lengths_at_its_top_Å": {"O–H, parting": 1.39}, "bader_charge_of_the_gas's_atoms_at_its_end_e": -0.89, "vibrations": "calculated", "log10_prefactor_per_second_at_250_C": 12.9, "notes_on_the_results": {"doubts": ["By r²SCAN+rVV10 at 250 °C its H could return within a second, so its rate holds only if that H is carried off.", "Its reaction energy is that of a lower form of the product, to which no way was calculated."]}}, "other_reactions": [{"equation": "EtOH → C₂H₅O* + H*, by C–H scission", "doubts": ["Some of these results are doubtful; see the notes after them."], "notes_on_the_results": {"doubts": ["Its reaction energy is that of a lower form of the product, to which no way was calculated."]}}]}, "SiO₂": {"cell": "1.45 nm², 101 atoms before the gas, 1×1 k-points and 540 eV", "whole_molecule": {"held_by": "1 hydrogen bond between its O and the face's H and 1 hydrogen bond between its H and the face's O", "shortest_distances_Å": {"its O to the face's H": 1.59, "its H to the face's O": 1.91}, "bader_charge_of_the_bound_molecule_e": 0.04, "binding_energy_eV": {"r²SCAN+rVV10": -1.0, "rev-vdW-DF2": -0.98, "optB88-vdW": -1.11, "HSE06-D3(BJ)": -1.01, "ωB97M-V": -0.96, "spread": "0.15 eV (15%)"}, "vibrations": "calculated", "desorption": {"log10_prefactor_per_second_at_250_C": 17.0, "log10_rate_constant_per_second": {"r²SCAN+rVV10": [6.3, 8.3, 9.7], "rev-vdW-DF2": [6.5, 8.5, 9.9], "optB88-vdW": [5.0, 7.3, 8.8], "HSE06-D3(BJ)": [6.1, 8.2, 9.6], "ωB97M-V": [6.7, 8.7, 10.0], "spread": [1.7, 1.4, 1.2]}}}, "fastest_reaction_by_r²SCAN+rVV10_at_250_C": {"equation": "OH* + EtOH → OEt* + H₂O", "doubts": ["Some of these results are doubtful; see the notes after them."], "sort": "condensation of its O–H with the face's O–H group", "lengths_at_its_top_Å": {"O–H, parting": 1.16, "Si–O, forming": 1.79, "H–O, forming": 1.18}, "reaction_energy_with_the_by_product_in_the_gas_eV": {"r²SCAN+rVV10": -0.16, "rev-vdW-DF2": -0.16, "optB88-vdW": -0.21, "HSE06-D3(BJ)": -0.16, "ωB97M-V": -0.19, "spread": "0.05 eV (31%)"}, "desorption_barrier_of_the_by_product_eV": "The products lie under 0.1 eV higher apart than where the path ended, which may be a strained state.", "vibrations": "calculated", "log10_prefactor_per_second_at_250_C": 11.5, "notes_on_the_results": {"doubts": ["A stretch of its way has no located saddle, and a higher one may lie there.", "One of its bonds parts where no saddle was located, so its saddle is that of another stage."]}}, "other_reactions": [{"equation": "EtOH → OEt* + H*, by O–H scission, opening one of the face's Si–O bonds", "notes_on_the_results": {"doubts": ["At 250 °C its product mostly falls back.", "A path with a saddle 0.37 eV lower was passed over, for its poorer product or its other stages."]}}]}}, "inhibitor_layers": {"Cu(111)": {"form": "a layer of C₂H₅O from EtOH, held by O–Cu bonds (EtOH → C₂H₅O* + ½ H₂)", "molecules_in_the_cell": 7, "molecules_per_nm2": 4.7, "height_Å": 4.3, "bonds_to_the_face": {"O–Cu": {"for_each_molecule": 3.0, "mean_Å": 2.03}}, "share_of_the_face_hidden_from_above": 0.85, "widest_opening_from_above_Å": 1.5, "widest_opening_with_one_missing_Å": 2.9, "energy_of_adding_the_first_eV": {"r²SCAN+rVV10": -0.61, "rev-vdW-DF2": -0.32, "optB88-vdW": -0.41, "spread": "0.29 eV (48%)"}, "loss_by_heat": {"equation": "C₂H₅O* → C₂H₄O + H*", "reaction_energy_with_the_by_product_in_the_gas_eV": {"r²SCAN+rVV10": 1.18, "rev-vdW-DF2": 0.93, "optB88-vdW": 1.08, "spread": "0.25 eV (21%)"}, "vibrations": "calculated", "log10_rate_per_molecule_per_second": {"r²SCAN+rVV10": [2.8, 4.9, 6.3], "rev-vdW-DF2": [3.7, 5.6, 6.9], "optB88-vdW": [3.3, 5.3, 6.6], "spread": [0.9, 0.7, 0.6]}}, "loss_by_H₂O": {"equation": "C₂H₅O* + H₂O → EtOH + OH*", "doubts": ["Some of these results are doubtful; see the notes after them."], "reaction_energy_with_the_by_product_in_the_gas_eV": {"r²SCAN+rVV10": 0.48, "rev-vdW-DF2": 0.4, "optB88-vdW": 0.47, "spread": "0.08 eV (17%)"}, "vibrations": "calculated", "log10_rate_per_molecule_per_second": {"r²SCAN+rVV10": [1.3, 2.4, 2.9], "rev-vdW-DF2": [2.3, 3.0, 3.1], "optB88-vdW": [1.5, 2.5, 3.1], "spread": [1.0, 0.6, 0.2]}, "notes_on_the_results": {"doubts": ["This is of H₂O's binding. The face has rearranged under the bound molecule, in that 2 of its Cu–O bonds parted. The binding includes that, and no barrier to it was searched for."]}}}, "SiO₂": {"form": "a layer of C₂H₅O from EtOH, held by O–Si bonds, in place of some of the face's OH (EtOH + OH* → C₂H₅O* + H₂O)", "molecules_in_the_cell": 5, "molecules_per_nm2": 3.4, "height_Å": 2.1, "bonds_to_the_face": {"O–Si": {"for_each_molecule": 1.0, "mean_Å": 1.61}}, "hydrogen_bonds": {"the face's O–H to its O": {"for_each_molecule": 0.2, "mean_Å": 2.04}}, "share_of_the_face_hidden_from_above": 0.62, "widest_opening_from_above_Å": 4.2, "widest_opening_with_one_missing_Å": 4.8, "face's_protons_left_in_the_cell": {"O–H": 1}, "energy_of_adding_the_first_eV": {"r²SCAN+rVV10": -0.2, "rev-vdW-DF2": -0.21, "optB88-vdW": -0.29, "HSE06-D3(BJ)": -0.23, "ωB97M-V": -0.24, "spread": "0.09 eV (45%)"}, "loss_by_heat": {"equation": "C₂H₅O* + H* → EtOH", "doubts": ["Some of these results are doubtful; see the notes after them."], "reaction_energy_with_the_by_product_in_the_gas_eV": {"r²SCAN+rVV10": 2.22, "rev-vdW-DF2": 2.04, "optB88-vdW": 2.22, "HSE06-D3(BJ)": 2.13, "ωB97M-V": 2.23, "spread": "0.19 eV (9%)"}, "vibrations": "calculated", "log10_rate_per_molecule_per_second": {"r²SCAN+rVV10": [-8.2, -3.4, -0.4], "rev-vdW-DF2": [-6.0, -1.8, 0.8], "optB88-vdW": [-8.2, -3.4, -0.2], "HSE06-D3(BJ)": [-7.1, -2.7, 0.0], "ωB97M-V": [-8.3, -3.6, -0.7], "spread": [2.3, 1.8, 1.5]}, "notes_on_the_results": {"doubts": ["Another proposed path, which might be lower, came to nothing in DFT.", "The step C₂H₅O* + H* → EtOH uses up a cell's 1 remaining acidic H, so by itself it can take at most 1 of its 5 molecules, and only thins the layer."]}}, "loss_by_H₂O": {"equation": "C₂H₅O* + H₂O → EtOH + OH*", "doubts": ["Some of these results are doubtful; see the notes after them."], "reaction_energy_with_the_by_product_in_the_gas_eV": {"r²SCAN+rVV10": 0.12, "rev-vdW-DF2": 0.15, "optB88-vdW": 0.23, "HSE06-D3(BJ)": 0.16, "ωB97M-V": 0.18, "spread": "0.11 eV (92%)"}, "vibrations": "calculated", "log10_rate_per_molecule_per_second": {"r²SCAN+rVV10": [-9.5, -7.3, -5.9], "rev-vdW-DF2": [-9.6, -7.4, -5.9], "optB88-vdW": [-9.4, -7.3, -5.8], "HSE06-D3(BJ)": [-11.0, -8.6, -6.9], "ωB97M-V": [-10.9, -8.4, -6.8], "spread": [1.6, 1.3, 1.1]}, "notes_on_the_results": {"doubts": ["Another proposed path, which might be lower, came to nothing in DFT."]}}, "notes_on_the_results": {"doubts": ["By r²SCAN+rVV10 this form wouldn't be taken up in 100 s at 100 Pa and then stay for a second, between 100 and 300 °C, so the layer may not form."]}}}, "precursor_on_a_full_layer": {"Cu(111)": {"note": "These take the layer as given, though r²SCAN+rVV10 doesn't show it to stay at 150 or 250 or 350 °C.", "cell": "1.48 nm², with 164 atoms in the slab and its layer, 2×2 k-points and a cutoff of 540 eV", "whole_molecule": {"held_by": "no bond or hydrogen bond, going by distances", "shortest_distances_Å": {"its N to an inhibitor's H": 2.55}, "height_of_its_Hf_above_the_undisturbed_layer's_highest_heavy_atom_Å": 4.1, "bader_charge_of_the_bound_molecule_e": 0.01, "binding_energy_eV": {"r²SCAN+rVV10": -0.73, "rev-vdW-DF2": -0.63, "optB88-vdW": -0.97, "spread": "0.34 eV (47%)"}, "vibrations": "estimated", "desorption": {"log10_rate_constant_per_second": {"r²SCAN+rVV10": ["at once", "at once", "at once"], "rev-vdW-DF2": ["at once", "at once", "at once"], "optB88-vdW": [12.2, "at once"]}}}, "other_reactions": [{"equation": "Hf(NEtMe)₄ → C₁₂H₃₁HfN₄* + H*, by C–H scission", "doubts": ["Some of these results are doubtful; see the notes after them."], "notes_on_the_results": {"doubts": ["Its saddle wasn't followed down to the reactants and the products.", "The search moved inhibitors by up to 2.4 Å across the face, and the energies include that. No barrier to those moves was calculated, so the layer may block more than this shows."]}}]}, "SiO₂": "It wasn't calculated, since this layer isn't shown to stay at any of these temperatures, by any of the methods."}, "precursor_on_a_layer_with_one_molecule_missing": {"Cu(111)": {"note": "These take the layer as given, though r²SCAN+rVV10 doesn't show it to stay at 150 or 250 or 350 °C.", "cell": "1.48 nm², with 156 atoms in the slab and its layer, 2×2 k-points and a cutoff of 540 eV", "whole_molecule": {"held_by": "no bond or hydrogen bond, going by distances", "shortest_distances_Å": {"its H to the face's Cu": 2.65}, "height_of_its_Hf_above_the_undisturbed_layer's_highest_heavy_atom_Å": 3.0, "bader_charge_of_the_bound_molecule_e": -0.02, "binding_energy_eV": {"r²SCAN+rVV10": -0.96, "rev-vdW-DF2": -0.82, "optB88-vdW": -1.23, "spread": "0.41 eV (43%)"}, "vibrations": "estimated", "desorption": {"log10_prefactor_per_second_at_250_C": 20.4, "log10_rate_constant_per_second": {"r²SCAN+rVV10": [12.3, "at once"], "rev-vdW-DF2": [12.0, "at once", "at once"], "optB88-vdW": [7.1, 9.7, 11.4]}}}, "other_reactions": [{"equation": "Hf(NEtMe)₄ → C₁₂H₃₁HfN₄* + H*, by C–H scission", "doubts": ["Some of these results are doubtful; see the notes after them."], "notes_on_the_results": {"doubts": ["Its product has a HfC₁₂H₃₁N₄ with no bond to the face or the layer. Whether that would stay wasn't calculated."]}}, {"equation": "[C₂H₅O]* + Hf(NEtMe)₄ → NEtMe* + [C₂H₅O]Hf(NEtMe)₃, where the inhibitor's group is in square brackets", "doubts": ["Some of these results are doubtful; see the notes after them."], "r²SCAN+rVV10": {"reaction_energy_with_the_by_product_in_the_gas_eV": -0.34}, "notes_on_the_results": {"doubts": ["The surface without what leaves was built afresh from the undisturbed layer, which gave a lower form than the search's own. No path to that form was searched."]}}]}, "SiO₂": "It wasn't calculated, since this layer isn't shown to stay at any of these temperatures, by any of the methods."}, "comparison": {"about": "These are calculated steps on ideal slabs, and no forecast of whether or where a film grows, even where the methods agree. A rule that we built on such steps called 22 of 50 published cases of selective deposition rightly (44%), where always saying “no selectivity” gets 25. What follows comes from the same states as the rates above. The precursor's uptake is how often an empty site gains it for at least a second. Where the bound molecule stays that long, every collision is assumed to count, less any that a calculated saddle before that state turns back. Otherwise it's the collisions times the chance of its likeliest reaction that leaves its central atom there. It has a range where a product can fall back or carry that atom off, or where the whole molecule, if it ignored its neighbours, would fill most sites but leaves within a second, as the further step that uses that state up takes a second or no time. Where r²SCAN+rVV10 has a by-product leave within that second, its calculated exit is the further step, and gives no range. By our own criterion the inhibitor stays where a lone molecule takes the layer's form within 100 s at 100 Pa, and then can't return to the gas within a second. A form that loses an H to a metal, or an acidic one to a bare metallic nitride's N or a metal's adsorbed O (whose hop to the metal is assumed), stays instead unless it's over 0.2 eV uphill in free energy, with that H adsorbed or gone as H₂ at 0.1 Pa, and always where we lack the H's energy. The layer is then taken to be complete, unless heat removes one of its molecules, or takes one over the top of a scission on a metal (other than a β hydrogen's), within a second, which may only thin it, and the precursor then has no rate. Nor has it where a form that wouldn't last crosses such a top, or loses one of two fragments other than H, sooner than it returns to the gas. Otherwise, where no form stays the surface is taken to be clean, though a few molecules may still break there, and where only another form does, whose layer wasn't calculated, the precursor has no rate. A layer is full by our own cut-off on what a further molecule gains, and a missing molecule's site is as it was before the inhibitor came. Further bonds, cross-links and reactions of a molecule's leftover ligands are left out, and only a few sorts of loss were searched. A form that has given off a by-product is assumed not to return, though on a hydroxylated oxide it might, by taking a neighbouring OH's proton.", "the_inhibitor's_fate": {"Cu(111)": {"r²SCAN+rVV10": ["reacts too slowly to stay", "thins or decomposes", "thins or decomposes"], "rev-vdW-DF2": ["reacts too slowly to stay", "doesn't stay", "doesn't stay"], "optB88-vdW": ["reacts too slowly to stay", "reacts too slowly to stay", "doesn't stay"]}, "SiO₂": {"r²SCAN+rVV10": ["reacts too slowly to stay", "reacts too slowly to stay", "reacts too slowly to stay"], "rev-vdW-DF2": ["reacts too slowly to stay", "reacts too slowly to stay", "reacts too slowly to stay"], "optB88-vdW": ["reacts too slowly to stay", "reacts too slowly to stay", "reacts too slowly to stay"], "HSE06-D3(BJ)": ["reacts too slowly to stay", "reacts too slowly to stay", "reacts too slowly to stay"], "ωB97M-V": ["reacts too slowly to stay", "reacts too slowly to stay", "reacts too slowly to stay"]}}, "log10_of_the_precursor's_uptake_on_Cu(111)_over_that_on_SiO₂": {"without the inhibitor": {"r²SCAN+rVV10": [0.0, 0.0, 0.0], "rev-vdW-DF2": [0.0, -0.4, -1.5], "optB88-vdW": [0.0, 0.0, -0.3], "spread": [0.0, 0.4, 1.5]}}, "at_250_C": {"the inhibitor": "By r²SCAN+rVV10, on Cu(111) the inhibitor thins or decomposes, and on SiO₂ it reacts too slowly to stay. On Cu(111) the layer's form lasts only if the H that it loses is carried off. On Cu(111) heat removes a better-held molecule of the layer in about 10^-5 s (C₂H₅O* → C₂H₄O + H*, +1.2 eV). What that leaves can differ from the calculated gap. On Cu(111) H₂O removes a better-held molecule of the layer in about 10^-2 s (C₂H₅O* + H₂O → EtOH + OH*, +0.5 eV). What that leaves can differ from the calculated gap. On SiO₂ the inhibitor would react in about 10^2.5 s, so a longer dose or a slightly lower barrier would leave some of it. By rev-vdW-DF2, on Cu(111) it doesn't stay. By optB88-vdW, on Cu(111) it reacts too slowly to stay.", "without the inhibitor": "By r²SCAN+rVV10, on Cu(111) the precursor is taken up by reacting (Hf(NEtMe)₄ → C₁₂H₃₁HfN₄* + H*, by C–H scission), at about 10^4 s⁻¹. On Cu(111) that holds only if the H that it loses doesn't return. On SiO₂ the precursor is taken up by reacting (O–H* + Hf(NEtMe)₄ → O–Hf(NEtMe)₃* + HNEtMe, with further changes of bonds), at about 10^4 s⁻¹. On SiO₂ DFT didn't search for a barrier on the way to that path's start, so the rate may be too high. Its calculated uptake is within tenfold on the two by all 3 methods. It's over 1 s⁻¹ on both by all 3 methods."}}, "run_times": {"about": "Measured hours of all the calculations that this pair draws on, most of which other records share. A card is a GPU.", "programs": ["dft", "dft", "PET-MAD-S 1.6.0", "dft-python", "simple-dftd3 1.7"], "r²SCAN+rVV10": {"core_hours": 2257.1}, "rev-vdW-DF2": {"core_hours": 284.2}, "optB88-vdW": {"core_hours": 284.81}, "HSE06-D3(BJ)": {"core_hours": 1.35, "card_hours": 0.13}, "ωB97M-V": {"core_hours": 6.05, "card_hours": 0.24}, "searches, and other runs": {"core_hours": 1173.44, "card_hours": 0.3}}}